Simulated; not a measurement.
{"formula": "MoRh2Cu", "space_group": "Pmmn", "property": "relaxed structure and formation energy", "method": {"name": "r²SCAN", "program": "dft", "known_error": "On alloys and other crystals with few anions or none in our tests, it missed measured formation enthalpies by 0.05 eV per atom and volumes by 1.5% on average. Its competing phases and elements may have used any of our builds. Put on one zero, their energies agreed within 0.13 meV per atom in nine of ten, but about one magnetic run in fifty ended in another state."}, "notes": ["A learned potential took the relaxation's first steps, and DFT finished it. No distortion of lower symmetry was looked for, except any that an order of spins or orbitals brings, so the crystal may be unstable against one.", "The hull is built from a list of measured and predicted phases of these elements, in the same method. Most of those were relaxed by a learned potential and then loosely by DFT, which in a few left the potential's cell as it was.", "In our tests the cohesive energies of 22 transition metals missed by 0.4 eV per atom on average, and a compound carries its elements' errors in proportion.", "The states at the Fermi level are averaged over about 0.1 eV.", "The formation energy is relative to bcc Mo, fcc Rh and fcc Cu.", "Our list of phases has no other structure of this formula, so none was compared."], "structure": {"origin_choice": 2, "cell": {"a": 4.324, "b": 5.44, "c": 4.616}, "sites": [["Mo", "2a", 0.25, 0.25, 0.1614], ["Rh", "4e", 0.25, 0.0022, 0.6819], ["Cu", "2b", 0.25, 0.75, 0.178]], "relaxed_in": "r²SCAN", "before_relaxation": {"source": "a calculated one from the Alexandria database", "space_group": "Pmmn", "origin_choice": 2, "cell": {"a": 4.367, "b": 5.504, "c": 4.668}, "sites": [["Mo", "2a", 0.25, 0.25, 0.1619], ["Rh", "4e", 0.25, 0.0025, 0.6815], ["Cu", "2b", 0.25, 0.75, 0.1767]]}}, "values": {"formation_energy_eV_per_atom": -0.149, "energy_above_hull_meV_per_atom": 43, "cohesive_energy_eV_per_atom": 5.25, "band_gap_eV": 0.0, "states_at_fermi_level_per_eV_per_atom": 0.46, "unenhanced_sommerfeld_coefficient_mJ_per_K2_per_mol_of_atoms": 1.07, "density_g_per_cm3": 11.17, "volume_Å3_per_atom": 13.57, "magnetic_order": "none", "dimensions_of_bonding": 3, "is_polar": false, "nearest_neighbours_Å": {"Mo–Rh": 2.59, "Rh–Cu": 2.63}, "neighbours": {"Mo": "8 Rh (2 at 2.59, 4 at 2.66 and 2 at 2.75 Å) and 4 Cu (2 at 2.67 and 2 at 2.72 Å) [anticuboctahedron]", "Rh": "4 Mo (1 at 2.59, 2 at 2.66 and 1 at 2.75 Å), 4 Cu (2 at 2.63, 1 at 2.67 and 1 at 2.70 Å) and 4 Rh (1 at 2.70 and 3 at 2.74 Å) [anticuboctahedron]", "Cu": "8 Rh (4 at 2.63, 2 at 2.67 and 2 at 2.70 Å) and 4 Mo (2 at 2.67 and 2 at 2.72 Å) [anticuboctahedron]"}, "shortest_distances_of_other_pairs_Å": {"Mo–Mo": 3.78, "Cu–Cu": 3.84}, "lowest_mixture_of_other_formulas": [{"formula": "MoRh2", "space_group": "Pnma", "share_of_atoms": 0.75, "formation_energy_eV_per_atom": -0.256, "structure_is_from": "Alexandria"}, {"formula": "Cu", "share_of_atoms": 0.25}], "energy_above_that_mixture_meV_per_atom": 43}, "notes_on_the_results": {"notes": ["No lower state came from starting with parallel or opposed spins."]}, "run_times": {"relaxation_and_ground_state": ["The learned potential PET-MAD, first guess at the structure, which DFT may not use (8 atoms): 14 s on 4 vCPUs (AMD EPYC).", "r²SCAN single point, 10 runs (8 atoms): from 7 s (300 k-points, light settings) to 23 s (300 k-points, spin-polarised, light settings) on 4 vCPUs (AMD EPYC), summing to 2.1 min.", "r²SCAN single point, 4 runs (16 atoms, spin-polarised, light settings): from 10 s (150 k-points) to 16 s (192 k-points) on 16 vCPUs (AMD EPYC), summing to 51 s.", "r²SCAN relaxation (8 atoms, 360 k-points, 6 steps): 10 s on 16 vCPUs (AMD EPYC).", "r²SCAN single point with band energies (8 atoms, 420 k-points, bands at 342 k-points): 10 s on 16 vCPUs (AMD EPYC).", "Together these used 28 vCPU-minutes."]}}